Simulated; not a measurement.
{"formula": "Y8IrGe3Te4", "space_group": "R-3m", "property": "orbital make-up of the electronic states", "method": {"name": "r²SCAN+rVV10, with Löwdin's projections of the states", "program": "our DFT code", "known_error": "In our tests on 61 crystals, our DFT code and VASP agreed within 0.05 eV on a centre and 1 point on a share nine times in ten, but another choice of orbitals often changes a share by 10 to 60% of itself, and typically moves a centre by 0.1 eV, or by 0.3 for an early metal's d and 0.7 for a metal's p."}, "notes": ["Our DFT code projects the states on free atoms' orbitals, made orthogonal by Löwdin's method, and our own script averages over energy, so counts and shares are approximate.", "A shell's centre is the mean energy of the middle 80% of its filled states, over all its element's atoms, and its marks are the means around their 10% and 90% points. Its count includes its share of the bonds, so a formally empty shell has one too.", "Energies are from the Fermi level, and states are counted down to −12 eV, or −17 for Y 4d, Ge 4s, Ge 4p, Te 5s and Te 5p. A shell may have gaps between its marks, so its centre is a mean and needn't be a level. Weight in a distant band can pull a mark far out, and the centre too.", "Densities of states are of both spins, and are converged to about 5%, except beside narrow peaks and in dips. Those at the Fermi level are averaged over about 0.1 eV, so beside a steep edge they take in its tail.", "The rest of the states lies in shells that aren't named, such as most elements' outer s, or in no orbital, as between the atoms. Most metals' empty p shells aren't projected on, so their neighbours' counts and shares take in part of that weight.", "The d shell of Y is wide enough to take in part of the neighbours' states, so its weight in the filled states and at the Fermi level can be too high.", "These states are calculated without spin–orbit coupling, which would split Ir 5d and Te 5p."], "structure": {"cell": {"a": 8.397, "c": 21.337}, "sites": [["Y", "6c", 0, 0, 0.26], ["Y", "18h", 0.1639, 0.8361, 0.0716], ["Ir", "3a", 0, 0, 0], ["Ge", "9e", 0.5, 0, 0], ["Te", "3b", 0, 0, 0.5], ["Te", "9d", 0.5, 0, 0.5]], "relaxed_in": "r²SCAN+rVV10", "starting_structure": "a calculated one from the Alexandria database"}, "values": {"filled_shells": {"Y 4d": {"electrons_per_atom": 1.9, "centre_eV": -2.69, "lower_mark_eV": null, "upper_mark_eV": -0.8}, "Ir 5d": {"electrons_per_atom": 8.3, "centre_eV": -2.61, "lower_mark_eV": -3.1, "upper_mark_eV": -1.8}, "Ge 4s": {"electrons_per_atom": 1.4, "centre_eV": -8.06, "lower_mark_eV": -8.4, "upper_mark_eV": -7.1}, "Ge 4p": {"electrons_per_atom": 3.3, "centre_eV": -1.59, "lower_mark_eV": -3.2, "upper_mark_eV": -0.8}, "Te 5s": {"electrons_per_atom": 1.7, "centre_eV": -11.93, "lower_mark_eV": -12.3, "upper_mark_eV": -11.2}, "Te 5p": {"electrons_per_atom": 4.6, "centre_eV": -3.55, "lower_mark_eV": -4.7, "upper_mark_eV": -2.0}}, "states_at_the_fermi_level_per_eV_per_atom": 0.39, "mean_states_per_eV_per_atom_in_ranges_from_the_fermi_level": {"−1.5 to 0 eV": 0.48, "−0.3 to 0 eV": 0.21, "0 to 0.3 eV": 0.37, "0 to 1.5 eV": 0.41}, "shares_at_the_fermi_level_percent": {"Y 4d": 72, "Ge 4p": 6, "Te 5p": 3, "Ir 5d": 2, "Te 5s": 1, "the rest": 17}, "states_at_the_fermi_level_per_eV_per_atom_of_its_element": {"Y 4d": 0.56, "Ir 5d": 0.11, "Ge 4s": 0.005, "Ge 4p": 0.12, "Te 5s": 0.01, "Te 5p": 0.04}}, "ground_state": {"method": "r²SCAN+rVV10", "program": "our DFT code", "energy_above_hull_meV_per_atom": 50, "magnetic_order": "none"}, "notes_on_the_results": {"notes": ["Part of Y 4d lies far down, among the s bands, which pull its lower mark down to −7.3 eV, so that isn't given as a value.", "Within 1.5 eV of the Fermi level the density of states, per eV and atom and averaged over about 0.1 eV, is highest (0.95) at −1.20 eV. Within 1.5 eV of the Fermi level it is lowest (0.038) at −0.35 eV."]}, "run_times": {"this_property": ["Our DFT code, r²SCAN+rVV10 single point with density of states (16 atoms, 5×5×5 k-mesh, 10×10×10 k-mesh for the density of states): 27 s on 16 vCPUs (AMD EPYC)."]}}